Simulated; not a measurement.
{"formula": "HfTa2B6", "space_group": "P6/mmm", "property": "optical response and colour of a metal", "method": {"name": "r²SCAN", "program": "dft", "known_error": "In our tests on 21 metals, its reflectance near 633 nm missed the measured one by 4 percentage points in the median, but by 19 to 28 in copper, TiN and AuAl₂, and in an earlier test by 38 in VN."}, "notes": ["The spectrum is that of independent particles, without local fields or spin–orbit coupling. The free electrons' damping isn't calculated, but taken as 0.1 eV. The transitions between bands are smeared by 0.1 eV, and their lifetimes, which would smooth peaks and dips, are left out.", "A reflectance is a flat surface's at normal incidence, and the colour is that of its mirror reflection in daylight. They and ε are means over polarisations. The film is free-standing and has that mean ε, and the sunlight is AM1.5G. The sphere is far smaller than the wavelength, and a value for a range is a mean over photon energy.", "The lowest plasmon is taken as the first energy at which ε₁ rises through zero with an ε₂ under 2, or under 5 if that zero is sharp. The strongest peak of energy loss can lie far higher. Over 8 eV ε₁ often grazes zero, so the plasmon can be many eV wide, and another zero could have counted. Its energy hasn't been tested against measurement."], "structure": {"cell": {"a": 5.378, "c": 3.354}, "sites": [["Hf", "1a", 0, 0, 0], ["Ta", "2c", "1/3", "2/3", 0], ["B", "6k", 0.3349, 0, 0.5]], "relaxed_in": "r²SCAN", "starting_structure": "a calculated one from the Alexandria database"}, "values": {"unscreened_plasma_energy_of_free_electrons_eV": 7.72, "least_unscreened_plasma_energy_over_polarisations_eV": 7.59, "polarisation_of_plasmon_and_onset": "none, as they are those of the mean ε", "lowest_plasmon_eV": 23.86, "interband_onset_eV": null, "reflectance_percent": {"450 nm": 48, "550 nm": 63, "633 nm": 68, "650 nm": 69}, "permittivity_at_633_nm": {"ε1": -12, "ε2": 15}, "interband_ε2": {"0.5 eV": 66, "0.75 eV": 37, "1 eV": 26, "1.25 eV": 20, "1.5 eV": 18, "2 eV": 14, "3 eV": 8.4, "5 eV": 10}, "plasmonic_quality_−ε1/ε2_at_633_nm": 0.79, "colour_CIELAB": {"L*": 83, "a*": 0, "b*": 14, "C*": 14}, "sunlight_absorbed_by_an_opaque_piece_percent": 29, "daylight_through_a_10_nm_film_percent": 32, "width_of_hyperbolic_range_eV": 0.0, "absorption_of_a_small_sphere_in_water_um2_per_um3": {"400 to 700 nm": 22, "700 to 1350 nm": 3.3}, "mean_interband_ε2_from_800_to_2500_nm": 30}, "ground_state": {"method": "r²SCAN", "program": "dft", "energy_above_hull_meV_per_atom": 38, "magnetic_order": "none"}, "notes_on_the_results": {"notes": ["The free electrons' plasma energy is 7.72 eV (7.6 across c and 8.0 along c). The mean ε₁ first rises through zero at 3.09 eV, but with an ε₂ of 8.4 that is too damped to count as a plasmon. The lowest zero that is sharp, or has little loss, is the plasmon at 23.86 eV.", "Up to 8 eV, the mean ε₂ of the transitions between bands has a local peak of 11 at 3.9 eV. It is already over 1 at 0.3 eV, the lowest energy that is looked at, so no onset is given. A clear window, in which it stays under 1 just above the plasmon, is looked for only where the plasmon lies under 5 eV.", "Between 0.5 and 5 eV, a small sphere of it in water absorbs with its most prominent peak at 3.02 eV, where its cross-section for each volume is 34 μm² per μm³ and ε is −0.51 + 8.3i for the polarisation that absorbs most. By 5 eV that cross-section has risen further, to 42. The sphere's plasmon needs ε₁ near −3.5 and a small ε₂.", "From 5.89 eV to 6.95 eV, ε₁ is negative for one polarisation and positive for another, and that is the widest of several such stretches. But to count as hyperbolic it has to be larger in size than ε₂ in both, and no such range is 0.05 eV wide. Within that stretch it comes nearest at 6.41 eV, where ε is 1.2 + 9.7i across c and −1.0 + 8.8i along c."]}, "run_times": {"this_property": ["r²SCAN single point with independent-particle optics (9 atoms, 832 k-points, 45 empty bands, k·p interpolation between the k-points): 8.5 min on 4 vCPUs (AMD EPYC)."]}}